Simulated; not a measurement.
{"formula": "Mg2ZnSe2S", "space_group": "Cmc2_1", "property": "self-trapping of a carrier as a small polaron", "of": {"carrier": "electron"}, "method": {"name": "r²SCAN supercell at one k-point, searched from several distortions in PBEsol, with the carrier's self-interaction avoided by taking its energy from an orbital of the distorted, neutral cell and its forces from a run with a twentieth of it, and corrected for the cell's size", "program": "VASP 6.6.1, with our DFT code for the permittivities, and pydefect 0.10.1 for the correction", "known_error": "In 34 cases in oxides and halides, of which only three were free holes, it agreed with measurement on whether a carrier traps itself."}, "notes": ["A starting distortion around a single atom was calculated for Zn, and for no other element.", "The remaining notes are on the crystal's structure and ground state.", "The gap in r²SCAN is typically 20 to 30% too narrow, by our tests."], "values": {"trapping_energy_eV": 0.0}, "structure": {"cell": {"a": 12.335, "b": 7.063, "c": 6.575}, "sites": [["Mg", "8b", 0.1598, 0.1744, 0], ["Zn", "4a", 0, 0.3483, 0.4813], ["Se", "8b", 0.1596, 0.1752, 0.6086], ["S", "4a", 0, 0.3472, 0.1233]], "relaxed_in": "r²SCAN", "starting_structure": "a calculated one from the Alexandria database"}, "ground_state": {"method": "r²SCAN", "program": "our DFT code", "energy_above_hull_meV_per_atom": 30, "magnetic_order": "none"}, "notes_on_the_results": {"notes": ["The supercell has 48 atoms, and its images lie 9.6 Å apart. In that cell, at one mean-value k-point, away from Γ, VASP relaxed two starting distortions with PBEsol, in which none bound the electron, and then the likeliest that hadn't stayed localised with r²SCAN. In r²SCAN, at that k-point, the undistorted cell's lowest empty orbital is 40% on Se, 24% on Zn, 23% on S and 13% on Mg, counting only what lies within spheres about the atoms, which would miss much of it if it is s-like. The electron's level is the energy of the lowest empty orbital of the distorted, neutral cell.", "A localised electron is only metastable, and costs 0.61 eV more than a free one at the conduction-band bottom. So the trapping energy is given as 0. Its level lies 1.05 eV below that edge, and the distortion costs 1.66 eV.", "41% of its orbital is on one Zn, with 20% in all on two S and 12% on one Se nearby. The Zn's 2 bonds to S, of 2.35 Å, lengthen by 0.06 Å, and its 2 bonds to Se, of 2.47 Å, lengthen by between 0.02 and 1.03 Å. The Zn moves 1.12 Å relative to those neighbours.", "These energies already include pydefect's correction for the cell's small size, mostly for the ions' polarisation beyond it. It lowers the electron's energy by 0.17 eV and deepens its level by 0.31 eV, but those parts depend on the supercell, and only the totals belong to the crystal. The correction uses a high-frequency permittivity of 4.6 to 4.7 by axis, and a static permittivity of 7.2 to 7.8 by axis."]}, "run_times": {"this_property": ["Our DFT code, r²SCAN single point (12 atoms, 36 k-points): 10 s on 4 vCPUs (AMD EPYC).", "Our DFT code, r²SCAN DFPT Γ-point phonons, permittivity and Born charges with their ground state (12 atoms, 36 k-points, further k-points of its own for the field's response): 40 s on 16 vCPUs (AMD EPYC).", "pydefect, finite-size charge corrections, 2 runs: 3 to 5 s each on 4 vCPUs (AMD EPYC)."]}}